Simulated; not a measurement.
{"formula": "Gd2Hf2O7", "space_group": "Fd-3m", "property": "electronic permittivity and Born charges", "method": {"name": "HSE06 perturbation theory, with the ions held, on the structure from r²SCAN, in its magnetic order and averaged over that order's domains", "program": "dft", "known_error": "In our tests of HSE06 on 15 magnetic insulators, beside four in which it gave no value or didn't finish, the electronic permittivity was typically 6% from the measured one, and no crystal's mean error was much over 10%, except in two compounds of Eu, whose values were 20 and 51% too high."}, "notes": ["The indices and the reflectance, at normal incidence, hold well below the gap and above the vibrations, and the polarisability is by Clausius and Mossotti's relation.", "Tensors have x along a and y in the plane of a and b, and a Born tensor is that of the atom at its site's listed position, with a row for each direction of the field. An element's sites are numbered in the structure's order.", "The structure's stability wasn't tested in HSE06.", "The values leave out spin–orbit coupling.", "The remaining notes are on the crystal's structure and ground state.", "The gap in r²SCAN is typically 20 to 30% too narrow, by our tests.", "r²SCAN can choose the wrong magnetic order, or give one to a crystal that really has none."], "structure": {"origin_choice": 2, "cell": {"a": 10.536}, "sites": [["Gd", "16c", 0, 0, 0], ["Hf", "16d", 0.5, 0.5, 0.5], ["O", "8a", 0.125, 0.125, 0.125], ["O", "48f", 0.4139, 0.125, 0.125]], "relaxed_in": "r²SCAN", "starting_structure": "a calculated one from the Materials Project"}, "values": {"electronic_permittivity": 4.06, "refractive_index": 2.01, "principal_refractive_indices": [2.014, 2.014, 2.014], "birefringence": 0.0, "reflectance_below_the_gap": 0.113, "electronic_polarisability_Å3_per_formula_unit": 17.6, "electronic_permittivity_tensor": [[4.06, 0, 0], [0, 4.06, 0], [0, 0, 4.06]], "born_charges_e": [{"site": "Gd", "mean": 3.99, "tensor": [[3.99, 0.06, 0.06], [0.06, 3.99, 0.06], [0.06, 0.06, 3.99]]}, {"site": "Hf", "mean": 5.3, "tensor": [[5.3, -0.4, -0.4], [-0.4, 5.3, -0.4], [-0.4, -0.4, 5.3]]}, {"site": "O1", "mean": -2.68}, {"site": "O2", "mean": -2.65, "tensor": [[-2.41, 0, 0], [0, -2.77, -0.85], [0, -0.85, -2.77]]}]}, "ground_state": {"method": "r²SCAN", "program": "dft", "energy_above_hull_meV_per_atom": 0, "magnetic_order": "antiferromagnetic"}, "notes_on_the_results": {"notes": ["The field's k-mesh was a little too coarse. So HSE06's response is corrected by half of the change that PBEsol shows from that mesh to a converged one, since HSE06's electronic permittivity changed by about that share in our tests. Uncorrected, the mean electronic permittivity is 3.99."]}, "run_times": {"this_property": ["HSE06 single point (22 atoms, 2×2×2 k-mesh, spin-polarised): 94 s on 16 vCPUs (Intel Xeon).", "HSE06 DFPT permittivity and Born charges with their ground state (22 atoms, 2×2×2 k-mesh, spin-polarised): 14 min on 16 vCPUs (Intel Xeon).", "PBEsol single point, 2 runs (22 atoms, spin-polarised): 9 s (3×3×3 k-mesh) and 32 s (5×5×5 k-mesh) on 4 vCPUs (AMD EPYC).", "PBEsol single point with band energies, 2 runs (22 atoms, 5×5×5 k-mesh, spin-polarised): 14 s (bands at 8 k-points) and 24 s (bands at 52 k-points) on 16 vCPUs (AMD EPYC).", "PBEsol DFPT permittivity and Born charges with their ground state (22 atoms, 2×2×2 k-mesh, spin-polarised): 2.6 min on 4 vCPUs (AMD EPYC).", "PBEsol DFPT permittivity and Born charges with their ground state (22 atoms, 4×4×4 k-mesh, 4×4×4 k-mesh for the field's response in a reduced basis, spin-polarised): 3.6 min on 16 vCPUs (AMD EPYC).", "Together these used 5.4 vCPU-hours."]}}